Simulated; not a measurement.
{"formula": "Ba2MgAg7", "space_group": "P-4m2", "property": "optical response and colour of a metal", "method": {"name": "r²SCAN", "program": "dft", "known_error": "In our tests on 21 metals, its reflectance near 633 nm missed the measured one by 4 percentage points in the median, but by 19 to 28 in copper, TiN and AuAl₂, and in an earlier test by 38 in VN."}, "notes": ["The spectrum is that of independent particles, without local fields or spin–orbit coupling. The free electrons' damping isn't calculated, but taken as 0.1 eV. The transitions between bands are smeared by 0.1 eV, and their lifetimes, which would smooth peaks and dips, are left out.", "A reflectance is a flat surface's at normal incidence, and the colour is that of its mirror reflection in daylight. They and ε are means over polarisations. The film is free-standing and has that mean ε, and the sunlight is AM1.5G. The sphere is far smaller than the wavelength, and a value for a range is a mean over photon energy.", "r²SCAN puts the filled d bands of Ag too high, so any transitions from them begin too low, in a true metal by some tenths of an eV.", "The lowest plasmon is taken as the first energy at which ε₁ rises through zero with an ε₂ under 2, or under 5 if that zero is sharp. The strongest peak of energy loss can lie far higher."], "values": {"unscreened_plasma_energy_of_free_electrons_eV": 4.4, "least_unscreened_plasma_energy_over_polarisations_eV": 3.96, "polarisation_of_plasmon_and_onset": "across c", "lowest_plasmon_eV": 7.71, "interband_onset_eV": null, "reflectance_percent": {"450 nm": 67, "550 nm": 66, "633 nm": 69, "650 nm": 69}, "permittivity_at_633_nm": {"ε1": -11, "ε2": 11}, "interband_ε2": {"0.5 eV": 40, "0.75 eV": 42, "1 eV": 36, "1.25 eV": 28, "1.5 eV": 19, "2 eV": 10, "3 eV": 3.4, "5 eV": 4.1}, "plasmonic_quality_−ε1/ε2_at_633_nm": 1.0, "colour_CIELAB": {"L*": 86, "a*": 0, "b*": 0, "C*": 0}, "sunlight_absorbed_by_an_opaque_piece_percent": 30, "daylight_through_a_10_nm_film_percent": 37, "width_of_hyperbolic_range_eV": 0.0, "absorption_of_a_small_sphere_in_water_um2_per_um3": {"400 to 700 nm": 34, "700 to 1350 nm": 4.7}, "mean_interband_ε2_from_800_to_2500_nm": 33}, "structure": {"cell": {"a": 4.641, "c": 11.711}, "sites": [["Ba", "2g", 0, 0.5, 0.2608], ["Mg", "1a", 0, 0, 0], ["Ag", "1b", 0.5, 0.5, 0], ["Ag", "1c", 0.5, 0.5, 0.5], ["Ag", "1d", 0, 0, 0.5], ["Ag", "2g", 0, 0.5, 0.6314], ["Ag", "2g", 0, 0.5, 0.8662]], "relaxed_in": "r²SCAN", "starting_structure": "a calculated one from the Alexandria database"}, "ground_state": {"method": "r²SCAN", "program": "dft", "energy_above_hull_meV_per_atom": 61, "magnetic_order": "none"}, "notes_on_the_results": {"notes": ["The free electrons' plasma energy is 4.40 eV (4.6 across c and 4.0 along c). The plasmon is given for light polarised across c, where the crystal conducts best. That polarisation's ε₁ first rises through zero at 4.20 eV, but with an ε₂ of 2.7 that is too damped to count as a plasmon. With such a loss a zero counts only if its width is under a fifth of its energy, and this one's width is 2.67 eV. The lowest zero that is sharp, or has little loss, is the plasmon at 7.71 eV. By axis, the lowest plasmons are: 7.71 eV (a zero at 4.20 eV is too damped) across c and 7.72 eV (a zero at 0.65 eV is too damped) along c.", "Up to 8 eV, the mean ε₂ of the transitions between bands has a local peak of 4.2 at 5.2 eV. For light polarised across c, the ε₂ of the transitions between bands is already over 1 at 0.3 eV, the lowest energy that is looked at, so no onset is given. A clear window, in which it stays under 1 just above the plasmon, is looked for only where the plasmon lies under 5 eV.", "At 633 nm, depending on the polarisation, it reflects 65% across c and 75% along c, a contrast of 10 points.", "Between 0.5 and 5 eV, a small sphere of it in water absorbs with its most prominent peak at 3.40 eV, where its cross-section for each volume is 133 μm² per μm³ and ε is −3.1 + 2.4i for the polarisation that absorbs most. The sphere's plasmon needs ε₁ near −3.5 and a small ε₂.", "From 5.06 eV to 5.36 eV, ε₁ is negative for one polarisation and positive for another, and that is the widest of several such stretches. But to count as hyperbolic it has to be larger in size than ε₂ in both, and no such range is 0.05 eV wide. Within that stretch it comes nearest at 5.28 eV, where ε is −0.30 + 3.7i across c and 0.46 + 5.2i along c."]}, "run_times": {"this_property": ["r²SCAN single point with independent-particle optics (10 atoms, 256 k-points, 128-point k-mesh for the optics, 166 bands, k·p interpolation between the k-points): 3.1 min on 4 vCPUs (Intel Xeon)."]}}